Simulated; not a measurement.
{"film": "amorphous InGaZnO₄ (cooled at 3 K/ps)", "defect": "an oxygen vacancy", "method": "Plane-wave PAW DFT in VASP 6.6.1, with the potentials In_d, Ga_d_GW, Zn, O and H, at 450 eV, in a periodic amorphous cell of about 72 metal atoms, made self-consistent at the one k-point (¼, ¼, ¼). Each run begins with a rough one in PBEsol, which in a charged cell gives a BRMIX warning, as it starts from neutral atoms. Every run is a single point at a structure that r²SCAN relaxed in our DFT code, in a cell that a learned potential had quenched. A defect's structure is a minimum from a search about one site. It needn't be the lowest there, nor its charge the stable one. The cell has one defect for about 100 O, and a uniform background cancels any charge. Its O are matched to the perfect film's by the least movement, which also names any vacant site, and a distance from the defect is from the nearest of that site and its H. r²SCAN and LAK are meta-GGAs, and HSE06 is a screened hybrid. A hyperfine coupling, as ESR or ENDOR sees it, is between the cell's one unpaired electron and a nucleus, with the atoms at rest, scalar relativity and no spin–orbit coupling. It has an isotropic (Fermi contact) part and a dipolar one, and its principal values include both. The core's polarisation is included for O, and left out for the metals. The nuclear g-factors are 5.586 for ¹H, −0.758 for ¹⁷O, 1.231 for ¹¹⁵In, 1.344 for ⁶⁹Ga and 0.350 for ⁶⁷Zn, from PySCF's table. An atom's spin is that within its own sphere, so the atoms' spins add up to less than one, and H's small sphere holds only about 37% of a neutral H atom's. The spread is the share of the atoms over which the spin lies, by the participation ratio of their spins' sizes. The pattern's standard deviation is that in field of all the ESR lines together, resolved splittings included, from the couplings of all the cell's In, Ga and H, taken as those isotopes, over all directions, at a g of 2 and in a much greater field. It isn't one line's width, and where one nucleus gives most of it, ESR may see separate lines. In, Ga and Zn count as bonded to O within 2.65, 2.35 and 2.5 Å, and to H within 2.45, 2.2 and 2.25, and H to O within 1.3.", "film's_making": "The film is modelled by 8 cubic, periodic and stoichiometric cells of 168 atoms, with no surface and no hydrogen of their own. A learned potential cooled each from a melt, at 3 K/ps from 1,900 to 700 K, at no pressure. r²SCAN relaxed the cells to zero pressure, though a cube keeps a shear stress of about 1 GPa, and aged them: it put a vacancy (neutral, and +2) or a proton at each O, or a hydride beside each metal atom, relaxed, undid that and relaxed again, and kept any form that was over 0.04 eV lower with no O–O or metal–metal bond. A wider search can still find lower ones. A sputtered or ALD film isn't made so, and its structure may differ.", "known_errors": "Such a form is almost never the stable one, and many sites have none. Of about 2,100, 99% lay over the mean of the two neighbouring charges in HSE06, and a neutral H atom by 1.7 to 3.2 eV. In eight small radicals in r²SCAN, each element's largest principal values were on average within 3% of those of PySCF with all electrons. In another, whose spin lies in a p orbital of O, r²SCAN's isotropic part there was 50% too large, and HSE06's 4%. At a Zn with spin in its d shell, the core's term that is left out can exceed the isotropic coupling. In six defects' cells in r²SCAN, four k-points moved the largest isotropic coupling by at most 3%, though in three the gap closed, so a larger cell, which wasn't tried, might not hold the electron so. LAK's and HSE06's values are at r²SCAN's structure, and would differ at their own. No second code has repeated a film.", "lab_check": "Against the largest principal values at ten nuclei, of interstitial Zn in ZnSe, H in CaF₂, muonium in MgO and the radicals ZnH, GaO and InO, HSE06's median miss was 5%, with eight within 30%, which passes our bars of 15% and three quarters. r²SCAN's was 5%, and LAK's 6%. But the only Ga and In among them, in GaO and InO, were 46 and 68% too small in HSE06, 30 and 44% in r²SCAN, and 10 and 12% in LAK. We found no measured coupling of a vacancy, or in a film.", "series": "Hyperfine couplings: oxygen vacancies in amorphous InGaZnO₄ (cooled at 3 K/ps)", "cell": {"name": "cell 4, site 108", "atoms_with_no_defect": "In24 Ga24 Zn24 O96", "side_Å": 12.76, "film's_density_g/cm³": 5.88}, "charge": "+1", "metals_about_the_vacant_site_in_the_perfect_film": "GaZn3", "atoms_within_4_Å_of_the_defect_or_described_below,_by_their_numbers_in_this_cell,_xyz_in_Å": "the vacant site: 0.00 0.00 0.00; Ga 37: -0.49 0.52 1.72; Zn 69: -0.62 -1.88 -0.64; Zn 50: 2.32 -1.52 0.07; O 75: 1.95 -1.02 -1.73; O 85: -1.26 -1.12 2.28; O 72: 0.72 -2.71 0.56; O 123: -2.11 1.69 -1.10; Zn 67: -0.75 1.76 -2.45; O 97: -2.46 -1.61 -1.03; O 121: 1.16 2.06 -2.05; O 143: 0.81 0.92 2.97; O 136: -1.82 1.67 2.19; Ga 35: -3.18 0.21 -0.88; O 166: -0.99 -0.10 -3.25; O 105: 3.12 1.38 -0.54; Zn 70: 0.07 -2.61 2.37; Ga 25: 2.47 0.69 -2.44; O 78: 2.93 -0.90 1.77; O 157: 0.12 -3.07 -1.99; In 17: 1.98 3.15 -0.36; O 145: 0.59 3.58 1.10; Zn 68: -3.15 -1.31 1.79; Zn 52: 3.59 0.86 1.33; In 12: 0.38 -4.63 -0.53; Zn 65: -1.17 -1.05 4.33", "about_this_form": ["A wider search in r²SCAN has since found a lower form at this site and charge.", "In r²SCAN this form's highest filled level lies over the conduction edge or within 0.6 eV of it, so in a larger cell the band may take its electrons."], "electrons": "one more than O²⁻, OH⁻, H⁻ and H₂ need", "spin's_spread": {"r²SCAN": 0.031, "LAK": 0.032, "HSE06": 0.026}, "atom_with_the_most_spin_in_its_sphere": {"r²SCAN": "Ga 37", "LAK": "Ga 37", "HSE06": "Ga 37"}, "nuclei,_which_are_any_H_and_the_atoms_with_the_most_spin_or_contact_density": [{"nucleus": "⁶⁹Ga of atom 37", "neighbours": "O at 1.82, 1.85 and 1.90 Å; nearest metal Ga at 3.11 Å", "from_the_defect_Å": 1.86, "in_the_perfect_film": "O at 1.81, 1.84, 1.85 and 1.89 Å; nearest metal Ga at 3.10 Å", "moved_from_there_Å": 0.05, "spin_in_s,_p_and_d": {"r²SCAN": "0.113 0.115 0.001", "LAK": "0.117 0.113 -0.001", "HSE06": "0.117 0.117 0.004"}, "isotropic_coupling_MHz": {"r²SCAN": 2176, "LAK": 2287, "HSE06": 2235}, "principal_values_MHz": {"r²SCAN": [2104, 2105, 2319], "LAK": [2210, 2212, 2439], "HSE06": [2159, 2161, 2384]}}, {"nucleus": "¹⁷O of atom 85", "neighbours_(and_how_many_O_each_metal_has)": "Ga at 1.90 Å (3 O), Zn at 1.95 Å (4 O), Zn at 2.00 Å (4 O), Zn at 2.05 Å (4 O)", "from_the_defect_Å": 2.84, "in_the_perfect_film": "Ga at 1.89 Å (4 O), Zn at 1.95 Å (4 O), Zn at 2.00 Å (4 O), Zn at 2.03 Å (4 O)", "moved_from_there_Å": 0.06, "spin_in_s,_p_and_d": {"r²SCAN": "0.007 0.058 0.000", "LAK": "0.007 0.062 0.000", "HSE06": "0.008 0.057 0.000"}, "isotropic_coupling_MHz": {"r²SCAN": -64.8, "LAK": -67.0, "HSE06": -68.3}, "principal_values_MHz": {"r²SCAN": [-53.1, -53.3, -88.1], "LAK": [-55.3, -55.5, -90.2], "HSE06": [-56.2, -56.6, -92.3]}}, {"nucleus": "¹⁷O of atom 143", "neighbours_(and_how_many_O_each_metal_has)": "Ga at 1.85 Å (3 O), In at 2.19 Å (5 O), In at 2.20 Å (6 O)", "from_the_defect_Å": 3.21, "in_the_perfect_film": "Ga at 1.84 Å (4 O), In at 2.18 Å (5 O), In at 2.19 Å (6 O)", "moved_from_there_Å": 0.07, "spin_in_s,_p_and_d": {"r²SCAN": "0.004 0.052 0.000", "LAK": "0.005 0.057 0.000", "HSE06": "0.005 0.052 0.000"}, "isotropic_coupling_MHz": {"r²SCAN": -39.0, "LAK": -41.0, "HSE06": -38.8}, "principal_values_MHz": {"r²SCAN": [-28.4, -28.5, -60.3], "LAK": [-30.1, -30.4, -62.4], "HSE06": [-27.9, -28.2, -60.3]}}, {"nucleus": "⁶⁷Zn of atom 69", "neighbours": "O at 1.90, 1.94 and 1.98 Å; nearest metal In at 2.93 Å", "from_the_defect_Å": 2.08, "in_the_perfect_film": "O at 1.94, 1.95, 2.03 and 2.09 Å; nearest metal Zn at 2.67 Å", "moved_from_there_Å": 0.12, "spin_in_s,_p_and_d": {"r²SCAN": "0.009 0.010 0.008", "LAK": "0.007 0.009 0.009", "HSE06": "0.009 0.010 0.007"}, "isotropic_coupling_MHz": {"r²SCAN": 40.0, "LAK": 31.0, "HSE06": 39.2}, "principal_values_MHz": {"r²SCAN": [36.5, 39.1, 44.6], "LAK": [27.0, 29.9, 36.1], "HSE06": [35.7, 37.9, 43.9]}}, {"nucleus": "⁶⁷Zn of atom 65", "neighbours": "O at 1.97, 2.01, 2.05 and 2.06 Å; nearest metal Zn at 2.79 Å", "from_the_defect_Å": 4.61, "in_the_perfect_film": "O at 1.97, 2.00, 2.03 and 2.06 Å; nearest metal Zn at 2.78 Å", "moved_from_there_Å": 0.03, "spin_in_s,_p_and_d": {"r²SCAN": "0.003 0.002 0.002", "LAK": "0.003 0.002 0.002", "HSE06": "0.003 0.002 0.001"}, "isotropic_coupling_MHz": {"r²SCAN": 15.5, "LAK": 13.5, "HSE06": 13.4}, "principal_values_MHz": {"r²SCAN": [14.7, 15.1, 16.6], "LAK": [12.7, 13.1, 14.7], "HSE06": [12.8, 13.0, 14.5]}}, {"nucleus": "¹¹⁵In of atom 12", "neighbours": "O at 2.11, 2.12, 2.15, 2.22, 2.24 and 2.42 Å; nearest metal Zn at 2.93 Å", "from_the_defect_Å": 4.68, "in_the_perfect_film": "O at 2.12, 2.13, 2.15, 2.16, 2.20 and 2.49 Å; nearest metal Zn at 2.98 Å", "moved_from_there_Å": 0.07, "spin_in_s,_p_and_d": {"r²SCAN": "0.002 0.001 0.000", "LAK": "0.002 0.001 0.000", "HSE06": "0.002 0.001 0.000"}, "isotropic_coupling_MHz": {"r²SCAN": 57.6, "LAK": 44.9, "HSE06": 49.3}, "principal_values_MHz": {"r²SCAN": [56.6, 56.9, 59.4], "LAK": [43.8, 44.1, 46.7], "HSE06": [48.3, 48.6, 51.1]}}], "ESR_pattern's_standard_deviation_mT": {"whole": {"r²SCAN": 87.6, "LAK": 91.7, "HSE06": 89.7}, "without_the_nucleus_that_adds_most": {"r²SCAN": 10.2, "LAK": 7.3, "HSE06": 7.9}}, "run_times": ["r²SCAN single point with spin, and hyperfine couplings, in VASP (167 atoms): 1,672 s on 16 vCPUs (Intel Xeon).", "LAK single point with spin, and hyperfine couplings, in VASP (167 atoms): 2,144 s on 16 vCPUs (Intel Xeon).", "HSE06 single point with spin, and hyperfine couplings, in VASP (167 atoms): 4,200 s on 32 vCPUs (Intel Xeon)."]}